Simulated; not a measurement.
{"formula": "In3AlAs4", "space_group": "P-43m", "property": "point defect", "of": {"defect": "In vacancy"}, "method": {"name": "r²SCAN+rVV10 supercell at one k-point, searched from several starting structures in PBEsol, corrected for its size, and set against HSE06's band edges", "program": "VASP 6.6.1, with our DFT code for the band edges and the permittivity, and pydefect 0.10.1 for the correction", "known_error": "This sort of defect wasn't checked systematically, but donors' levels deeper than 0.1 eV were 0.4 eV from measured ones on average, and anion vacancies' 0.6 eV; formation energies were 0.5 eV off for Schottky and Frenkel pairs, nearly all in halides, and a like calculation of neutral oxygen vacancies was 0.8 eV off."}, "notes": ["Charges from +3 to −3 were calculated, in a supercell of 48 atoms whose images lie 10.3 Å apart. There, at one mean-value k-point, away from Γ, VASP relaxed 43 defect structures with PBEsol, and then, with r²SCAN+rVV10, the best at each charge that the defect held. A relaxation stops, often at its first step in the second functional, once it is predicted to gain under 4 meV more in the first or 8 meV in the second, and that gain is counted. One that runs out of steps may have up to 50 meV left. The size correction (after Kumagai and Oba) uses a static permittivity of 13.6."], "caution": "Some of these results are doubtful; see the notes after them.", "values": {"host_band_gap_eV": 1.03, "growth_for_these_energies": {"favours_the_defect": "most", "chemical_potentials_from_elements_at_0_K_eV": {"In": -0.72}, "in_equilibrium_with": ["the phases into which the crystal would decompose, in its place", "elemental As", "solid InAs from the Materials Project"]}, "opposite_growth": {"chemical_potentials_from_elements_at_0_K_eV": {"In": 0.0}, "in_equilibrium_with": ["the phases into which the crystal would decompose, in its place", "elemental In"], "adds_to_formation_energy_eV": 0.72}, "unpaired_electrons": {"+3": 0, "+1": 0, "-2": 1, "-3": 0}}, "structure": {"cell": {"a": 5.972}, "sites": [["In", "3c", 0, 0.5, 0.5], ["Al", "1a", 0, 0, 0], ["As", "4e", 0.2391, 0.2391, 0.2391]], "relaxed_in": "r²SCAN+rVV10", "starting_structure": "an ordered model of a disordered alloy, made by putting other elements into a structure from the Materials Project or the Crystallography Open Database and relaxing it with the learned potential PET-OMat"}, "ground_state": {"method": "r²SCAN+rVV10", "program": "our DFT code", "energy_above_hull_meV_per_atom": 8, "magnetic_order": "none"}, "notes_on_the_results": {"notes": ["Aligned by the mean electrostatic potential, HSE06's valence-band top lies 0.16 eV below r²SCAN+rVV10's, and its conduction-band bottom 0.13 eV above r²SCAN+rVV10's, whose gap is 0.74 eV with the supercell's settings. Unless it is said below, a deep level stays put while those edges move, so its depth changes by that edge's shift.", "With r²SCAN+rVV10, VASP also ran the states that are stable or nearly so in a larger supercell, of 96 atoms whose images lie 14.6 Å apart, but at a charge of −1, a carrier that was held in the first cell didn't stay localised there. So they all keep the first cell's energies, of which that state's is less sure than usual.", "The level (+3/+1) takes more than one electron at once (negative U), and there the charge +2 lies 0.22 eV higher. The level (+1/−2) takes more than one electron at once (negative U), and there the charge 0 lies 0.34 eV higher by a hydrogen-like estimate and −1 lies 0.13 eV higher.", "At a charge of −3, its 4 nearest As (at first 2.63 Å away) move about 0.4 Å inwards. At a charge of −2, with one unpaired electron and 46% of the atoms' spin on two As, its 4 nearest As (at first 2.63 Å away) move about 0.35 Å inwards. At a charge of +1, one As atom nearby moves 2.5 Å, into the empty site, and then has 3 As at 2.51 Å. At a charge of +3, one As atom nearby moves 2.5 Å, into the empty site, and then has 3 As at 2.49 Å.", "These energies put the crystal 8 meV per atom above its competing phases of other formulas, which is within the functional's error, so it is taken as level with them, which narrows the chemical potentials' range or fixes them.", "The following capture's numbers are only for information, and aren't settled, since a carrier didn't stay localised in the larger supercell. At a charge of −2 the defect can capture a hole from the valence-band top, which frees 0.55 eV. The atoms then move, by 3.6 amu^½ Å in mass-weighted distance, and give 0.14 eV to phonons, so the emission peaks at 0.42 eV. Of that relaxation, 0.03 eV is the correction for the cell's size, mostly for the ions' polarisation beyond it. The motion and its forces are only those within the cell. By the forces that set off that motion, the phonons' mean energy is 17 meV, and so the Huang–Rhys factor is 8.1. That makes the band 0.11 eV wide at half its height in the cold, and 0.20 eV at 300 K. The two states' parabolas cross 0.32 eV up, which is the classical barrier to capture without light. Any error in HSE06's gap passes into these energies. This capture is at the level (−1/−2), 0.55 eV above the valence-band top and 0.48 eV below the conduction-band bottom. That isn't among the levels above, since the state at a charge of −1 misses being stable by 0.13 eV where it comes nearest. In that state, with two unpaired electrons and 56% of the atoms' spin on three As, its 4 nearest As (at first 2.63 Å away) move about 0.3 Å inwards.", "At a charge of −1 or above, the vacancy's holes can bond the anions around it in many ways. So further starting structures brought those anions together, or moved one towards the empty site. The most promising new structures, if any, were also relaxed in r²SCAN+rVV10, and count where it finds them clearly lower. A still lower one isn't ruled out. That near the valence-band top, and at so high a charge, (+3/+1) may not lie in the gap at all, given the error of the correction for the cell's size. That near the conduction-band bottom, and at so high a charge, (−2/−3) may not lie in the gap at all, given the error of the correction for the cell's size.", "The size correction reaches 1.8 eV, so the energy at a charge of −3 is less sure. The level (+3/+1) lies inside r²SCAN's own valence band, and would leave the gap if it moved with that edge to HSE06's. Each charge's spin was chosen at a k-point that splits degenerate levels, and in PBEsol unless another came close there, so a higher one may be the true one. At a charge of +1 and +3 it has in effect become As on In's site beside a vacancy of As. No barrier to that change was calculated, so a plain vacancy may persist, with other levels. Only the nearest neighbours are listed, so longer bonds may be left out.", "The remaining notes are on the crystal's structure and ground state.", "At its size, the gap in r²SCAN+rVV10 is typically 20 to 40% too narrow, by our tests, and can be under half the real one."]}, "run_times": {"this_property": ["Our DFT code, r²SCAN single point, 2 runs (8 atoms): 5 s (54 k-points) and 7 s (256 k-points) on 4 vCPUs (AMD EPYC).", "Our DFT code, r²SCAN single point with band energies, 3 runs (8 atoms): from 3 s (5×5×5 k-mesh, bands at 4 k-points) to 12 s (108 k-points, bands at 51 k-points) on 4 vCPUs (AMD EPYC), summing to 20 s.", "Our DFT code, HSE06 single point (8 atoms, 5×5×5 k-mesh): 27 s on 16 vCPUs (AMD EPYC).", "Our DFT code, r²SCAN DFPT Γ-point phonons, permittivity and Born charges with their ground state (8 atoms, 256 k-points, further k-points of its own for the field's response): 51 s on 16 vCPUs (AMD EPYC).", "pydefect, finite-size charge corrections, 55 runs: 2 to 3 s each on 4 vCPUs, summing to 2.2 min.", "Its runs, timed or not, include those on the perfect crystal, and any on an element, but not those behind its hull of competing phases."]}}